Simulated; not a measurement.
{"title": "Diffusion of Cr through TiB₂, by Ti vacancies", "series": ["Cr in conducting borides, oxides and phosphides, on a metal's site", "Guests in TiB₂, on the Ti site"], "method": "Plane-wave PAW DFT in our DFT code, in a neutral periodic cell of the ideal crystal, of fixed size, at 0 K, with no zero-point energy or spin–orbit coupling. The learned potential PET-OMat-S 1.0 proposed starting structures, and gives none of the values. r²SCAN relaxed them with quicker settings: a 2×2×2 k-mesh, a smearing of 0.2 eV, coarser grids, larger cores for a host's late metals, and plane waves that fade out around 390 eV. r²SCAN's energies are single points at those structures, on a 6×6×5 mesh (interpolated from a coarser one) with that cutoff at 510 eV and a search for lower electronic and magnetic states, and are extrapolated from a smearing of 0.1 eV to none. PBEsol, RPBE and optB86b-vdW gave single points on the coarse mesh, with spin only where r²SCAN has moments and with those structures stretched to each one's own lattice, and take r²SCAN's correction for the mesh.", "search": "The potential found 6 forms and tried 38 paths between them. r²SCAN then made 7 relaxations, screened the saddles that could matter by single points, and made 3 climbing-image elastic bands, from bent starts. No saddle's vibrations were calculated. The search allows one vacancy, within 5.5 Å of the guest, and at most one host atom on a wrong site, so it leaves out clusters of vacancies. This is diffusion through the perfect lattice, while in a real film grain boundaries are often much faster.", "definitions": "The migration barrier is the highest saddle of the lowest path found on which the guest can travel without end, over the defect's lowest form. The pair has to travel as a whole, so the vacancy must also get round the guest, or leave it and come back. A binding energy is positive where the two attract. The activation energies are the highest saddle over the lone guest on its site, with and without the cost of making the vacancy, and hold at low temperature while few guests are paired. But where a vacancy costs less than the binding energy, most guests on these sites are paired in equilibrium, so the one with equilibrium vacancies counts from the pair, and equals the migration barrier. Clusters aren't allowed for. A guest that prefers another sort of site has to pay that difference too. A removed host atom goes to a reservoir at either of two limits. Each is where the host meets that pure element (hexagonal close-packed Ti; α-rhombohedral B) or, if that comes first, where the other element's vacancies cost nothing. Each method has its own limits, which are named as in r²SCAN. These are outer bounds, which ignore antisites, the host's other compounds and any that the guest would form. A relaxation volume is by how much the defect would swell the crystal at a fixed shape (which the bulk modulus also assumes), and directions are on the conventional cell's three axes.", "known_errors": "Against measurements, the main method's activation energies with equilibrium vacancies, taken at a pure element's chemical potential or midway between the two and not at these records' narrower limits, were 51% off on average (2.25 eV, and at worst 101% too high, for Mo in MoSi₂) for 10 cases in TiC, ZrC, NbC, NiAl, MoSi₂, TiSi₂, CoSi₂ and TiN, and 9 were too high. That misses our mark for the values. The other functionals erred alike. The cell's size and the search's limits explain a part. The rest, which wasn't tested, is probably that real samples are off stoichiometry, and diffuse by clusters of defects or along boundaries. So diffusion in a real film may be many decades faster. The barrier wasn't checked apart from the other terms. In tests, a final mesh 1.6 times as dense moved 9 barriers by 0.01 eV on average (0.4% of their size, and 0.03 eV at most), and 21 vacancies' formation energies by 0.03 eV on average (1.4% of their size, and 0.13 eV at most). Cells of twice the size moved 14 barriers by 0.09 eV on average (3.0% of their size, and 0.39 eV at most), and 12 vacancies' formation energies by 0.07 eV on average (2.3% of their size, and 0.29 eV at most). VASP in our DFT code's place moved 7 barriers by 0.01 eV on average (0.3% of their size, and 0.02 eV at most), and 4 vacancies' formation energies by 0.01 eV on average (0.3% of their size, and 0.02 eV at most). The search can miss a lower path or form. Of 53 routes that a test searched again, twice as hard and with other potentials, 4 ended with a saddle or a resting form over 0.1 eV lower, and 2 with one that much higher, by up to 23% of the barrier. Binding energies are less sure in proportion. The denser mesh moved 7 of them by 0.03 eV on average (9% of their size, and 0.06 eV at most), and the larger cells moved 10 by 0.04 eV (10%, and 0.14 eV at most).", "host": {"name": "TiB₂", "structure": "AlB₂ type", "space_group": "P6/mmm (191)", "r²SCAN lattice constants, Å": [3.025, 3.025, 3.222], "r²SCAN bulk modulus, GPa": 263, "supercell": "192 sites, at least 12.1 Å from their images", "formation energy, eV per atom": {"r²SCAN": -1.12, "PBEsol": -1.13, "RPBE": -1.04, "optB86b-vdW": -1.1}, "r²SCAN mean Bader charges, e": {"Ti": 1.54, "B": -0.77}, "r²SCAN chemical potentials, in eV from the pure elements'": {"Ti-rich": {"Ti": 0.0, "B": -1.68}, "B-rich": {"Ti": -3.36, "B": 0.0}}}, "values": {"migration barrier, eV": {"r²SCAN": 5.8, "PBEsol": 5.95, "RPBE": 5.51, "optB86b-vdW": 5.7}, "vacancy's formation energy, eV": {"against pure Ti": {"r²SCAN": 5.19, "PBEsol": 5.6, "RPBE": 4.92, "optB86b-vdW": 5.27}, "Ti-rich": {"r²SCAN": 5.19, "PBEsol": 5.6, "RPBE": 4.92, "optB86b-vdW": 5.27}, "B-rich": {"r²SCAN": 1.82, "PBEsol": 2.21, "RPBE": 1.81, "optB86b-vdW": 1.98}}, "activation energy with equilibrium vacancies, eV": {"Ti-rich": {"r²SCAN": 10.62, "PBEsol": 11.06, "RPBE": 9.99, "optB86b-vdW": 10.5}, "B-rich": {"r²SCAN": 7.26, "PBEsol": 7.67, "RPBE": 6.89, "optB86b-vdW": 7.21}}, "binding energy of the lowest pair, eV": {"r²SCAN": 0.36, "PBEsol": 0.5, "RPBE": 0.43, "optB86b-vdW": 0.48}, "activation energy at a fixed concentration of vacancies, eV": {"r²SCAN": 5.43, "PBEsol": 5.45, "RPBE": 5.07, "optB86b-vdW": 5.22}, "r²SCAN binding energy of a pair 5.24 Å apart, partly with the quicker settings, eV": 0.03, "the path's highest hop that moves the guest": {"in which": "the guest moves 2.97 Å", "its top over the lowest pair, eV": {"r²SCAN": 4.71, "PBEsol": 5.54, "RPBE": 4.83, "optB86b-vdW": 5.2}}, "directions": "That barrier is for travel within the (0 0 1) plane or any equivalent. A vacancy that goes further than 5.5 Å from the guest wasn't tried, and might open more directions at that barrier.", "migration barrier in all three dimensions (an upper bound), eV": {"r²SCAN": 8.83, "PBEsol": 8.95, "RPBE": 8.41, "optB86b-vdW": 8.73}, "agreement": "r²SCAN, PBEsol, RPBE and optB86b-vdW put the migration barrier from 5.51 to 5.95 eV, a spread of 8% of r²SCAN's value."}, "rates": {"about": "Each is log₁₀ of a rate in s⁻¹, as ν exp(−E/kT) with that functional's energy. ν is 8 THz, the frequency in a sine-shaped well of the limiting hop's r²SCAN height, length and mass. That leaves out the entropy and the number of equivalent hops, which can add two or more decades, and an error of 0.1 eV is 0.75 decades at 400 °C.", "one pair's passages over the highest saddle": {"100 °C": {"r²SCAN": -65.4, "PBEsol": -67.5, "RPBE": -61.5, "optB86b-vdW": -64.1}, "400 °C": {"r²SCAN": -30.5, "PBEsol": -31.7, "RPBE": -28.3, "optB86b-vdW": -29.8}, "800 °C": {"r²SCAN": -14.3, "PBEsol": -15.0, "RPBE": -13.0, "optB86b-vdW": -13.9}}}, "the lowest form, in r²SCAN": {"form": "The guest is on a site of Ti, 0.03 Å from its centre. Empty site: Ti (3.0 Å from the guest).", "guest's nearest atoms' distances, Å": {"B": [2.33, 2.33, 2.33, 2.33, 2.36, 2.36, 2.36, 2.36, 2.38, 2.38, 2.38, 2.38], "Ti": [3.01, 3.01]}, "guest's Bader charge, e": 1.11, "guest's Bader volume, Å³": 9.1, "guest's moment, μB": 1.45, "relaxation volume, Å³": -4.6, "guest's moment in the other methods, μB": {"PBEsol": 0.0, "RPBE": 0.25, "optB86b-vdW": 0.0}, "atoms around the guest (x y z from it, Å)": "B 1.49 -0.86 1.57; B 1.49 -0.86 -1.57; B 1.49 0.86 -1.57; B 1.49 0.86 1.57; B -0.02 1.73 1.60; B -0.02 1.73 -1.60; B -0.02 -1.73 1.60; B -0.02 -1.73 -1.60; B -1.53 -0.87 -1.60; B -1.53 -0.87 1.60; B -1.53 0.87 1.60; B -1.53 0.87 -1.60; Ti 1.49 2.61 0.00; Ti 1.49 -2.61 0.00; Ti -1.54 2.62 0.00; Ti -1.54 -2.62 0.00; Ti -3.05 0.00 0.00; Ti -0.02 0.00 -3.22; Ti -0.02 0.00 3.22"}, "the highest saddle, in r²SCAN": {"on a hop in which": "an atom of Ti moves 3.0 Å", "that atom's nearest atoms' distances, Å": {"B": [2.03, 2.04, 2.18, 2.18, 2.57, 2.57, 2.57, 2.57], "Cr": [2.45]}, "guest's nearest atoms' distances, Å": {"B": [2.27, 2.27, 2.3, 2.3, 2.3, 2.3, 2.41, 2.41, 2.41, 2.41, 2.73, 2.74], "Ti": [2.45, 2.88, 2.88]}, "guest's Bader charge, e": 0.9, "guest's Bader volume, Å³": 9.3, "guest's moment, μB": 1.02, "relaxation volume, Å³": 1.5, "guest's moment in the other methods, μB": {"PBEsol": 0.0, "RPBE": 0.0, "optB86b-vdW": 0.0}, "atoms around the guest (x y z from it, Å)": "B -1.38 0.80 1.62; B -1.38 0.79 -1.62; B -1.35 -0.94 1.61; B 0.14 1.64 1.61; B -1.35 -0.94 -1.61; B 0.14 1.64 -1.61; B 0.19 -1.80 1.59; B 1.65 0.74 1.59; B 1.65 0.73 -1.60; B 0.19 -1.80 -1.60; Ti 2.12 -1.22 0.00; B 1.65 -0.95 1.96; B 1.65 -0.95 -1.96; Ti -2.88 -0.08 0.00; Ti -1.38 2.54 0.00; Ti -1.33 -2.69 0.00; Ti 1.66 2.50 0.00; Ti 0.12 -0.07 3.27; Ti 0.12 -0.07 -3.28"}, "path": {"about": "Energies here are r²SCAN's with the quicker settings, over form A, which is the lowest with the final ones. These hops can be repeated without end, and each round advances the guest by 1.51 Å along [0 1 0] on average.", "forms": {"A": {"energy, eV": 0.0, "form": "The guest is on a site of Ti, 0.03 Å from its centre. Empty site: Ti (3.0 Å from the guest)."}}, "hops": [{"from": "A", "to": "A", "in which": "an atom of Ti moves 3.0 Å", "top, eV": 5.78}, {"from": "A", "to": "A", "in which": "the guest moves 2.97 Å", "top, eV": 4.63}]}, "run_times": ["r²SCAN relaxation of the perfect supercell, in our DFT code (192 atoms): 76 s on 16 vCPUs (AMD EPYC).", "r²SCAN single points at the full cutoff, on the fine mesh with a search for lower electronic states, and on the coarse mesh, in our DFT code, 2 runs (191 to 192 atoms): 528 to 536 s each on 32 vCPUs (AMD EPYC, Intel Xeon).", "single points in PBEsol, RPBE, optB86b-vdW, in our DFT code, 2 runs (191 to 192 atoms): 270 to 274 s each on 8 vCPUs (AMD EPYC, Intel Xeon).", "relaxations of a reference crystal or molecule in each functional, in our DFT code, 8 runs (2 to 36 atoms): 7 to 52 s each on 8 vCPUs (AMD EPYC).", "a search for forms and paths with the learned potential PET-OMat-S 1.0, which only proposes structures (191 atoms): 820 s on 8 vCPUs (Intel Xeon).", "a stretch of the search for the lowest path, which is many r²SCAN relaxations and elastic bands, in our DFT code (191 atoms): 220 s on one H100.", "r²SCAN single points at the full cutoff, on the fine mesh with a search for lower electronic states, and on the coarse mesh, in our DFT code, 5 runs (191 to 192 atoms): 32 to 44 s each on one H100.", "single points in PBEsol, RPBE, optB86b-vdW, in our DFT code, 2 runs (191 to 192 atoms): 39 to 125 s each on one H100.", "a search for single sites' forms with the learned potential PET-OMat-S 1.0, which only proposes structures, 2 runs (191 to 192 atoms): 117 to 612 s each on 4 vCPUs (AMD EPYC).", "r²SCAN relaxations of one site, in our DFT code, 2 runs (191 to 192 atoms): 74 to 546 s each on 8 vCPUs (AMD EPYC, AMD EPYC 9755)."]}